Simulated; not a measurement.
{"formula": "RbNa2SbS4", "space_group": "I-42m", "property": "band gap", "method": {"name": "HSE06, without phonons or spin–orbit coupling, but for the values that name the coupling", "program": "dft", "known_error": "In our tests on 150 semiconductors to which it gave 1 to 4 eV, HSE06 missed the measured gap by 0.3 eV on average, and was up to about 1 eV too narrow in ionic ones."}, "notes": ["The change that spin–orbit coupling makes to the gap is from HSE06 made self-consistent with it.", "Coordinates of k are in the reciprocal axes of the conventional cell."], "structure": {"cell": {"a": 7.254, "c": 8.441}, "sites": [["Rb", "2a", 0, 0, 0], ["Na", "4d", 0, 0.5, 0.25], ["Sb", "2b", 0, 0, 0.5], ["S", "8i", 0.1896, 0.1896, 0.3456]], "relaxed_in": "r²SCAN+rVV10", "starting_structure": "a calculated one, made by putting other elements into a structure from the Materials Project or the Crystallography Open Database and relaxing it with the learned potential PET-OMat"}, "values": {"band_gap_eV": 3.52, "gap_type": "direct", "valence_top_at": "zone-boundary point k = (0, 0, 1)", "conduction_bottom_at": "zone-boundary point k = (0, 0, 1)", "least_direct_gap_eV": 3.52, "band_gap_with_spin_orbit_eV": 3.51, "least_direct_gap_with_spin_orbit_eV": 3.51}, "ground_state": {"method": "r²SCAN+rVV10", "program": "dft", "energy_above_hull_meV_per_atom": 0, "band_gap_eV": 2.73, "band_gap_with_spin_orbit_eV": 2.72, "magnetic_order": "none"}, "run_times": {"this_property": ["HSE06 single point with band energies (8 atoms, 75 k-points, bands at 4 k-points): 20 s on 16 vCPUs (AMD EPYC).", "HSE06 single point (8 atoms, 16 k-points): 11 s on 16 vCPUs (AMD EPYC).", "HSE06+SOC single point (8 atoms, 16 k-points): 19 s on 16 vCPUs (AMD EPYC).", "Together these used 13 vCPU-minutes."]}}